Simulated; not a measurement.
{"kind": "a ferroelectric domain wall's energy and its barrier to moving", "material": "LiTaO₃", "phase": "the lithium niobate structure (R3c, on hexagonal axes), whose non-polar parent is R-3c", "condition": "a bulk crystal strained across its polar axis, by −1% in both directions, with c relaxed, as in a film", "wall": "180° wall on (10-10), the X wall", "method": "Plane-wave PAW DFT at 0 K, with no applied field and no zero-point energy, in our DFT code, whose builds are named with the runs below. The main method is r²SCAN+rVV10, on whose forces the structures were relaxed. The periodic cell has 170 sites and two walls, and is 25 Å long. Its first two vectors are the single domain's, and its third was free, under that domain's own stress, so that the energies are enthalpies. The two domains were joined at a plane and relaxed, from 2 starts. The learned potential PET-MAD then relaxed 15 shaken or shifted copies of one wall, and DFT tried 2 of the other forms that it found. The step is a climbing elastic band of 15 images, on which one wall moves by 1.46 Å to its next like place, everywhere at once. PET-MAD relaxed 2 starting paths, and DFT 2 of them, with steps that the potential proposed. Since the path can have several humps, each method's barrier is its highest single point among the images that lie over 60% of the way up its band, or up the main method's, less any that ties with the top. LDA and HSE06 may have a lower path of their own, or a higher point between two images. All that was done again in r²SCAN and PBEsol, each from its own relaxed crystal. The values in LDA and HSE06 are single points on the main method's structures, stretched to each one's own lattice, which tend to agree better than separate relaxations would. Our DFT code's energies are on a 2×4×1 k-mesh through Γ, where the relaxations had it shifted, at a cutoff of 540 eV (510 in HSE06). Its search for lower electronic states was on for each of those points, which were closed shells, without spin. A real wall moves far more easily, by small nuclei and with the help of heat.", "numerical_checks": "In a few early wurtzites and PbTiO₃, VASP's wall energies and barriers on the same structures lay within 3% of these. In 19 walls a search three times as wide changed no energy by over 0.1%, and lowered no barrier by over 3.4 mJ/m² (7%). In short cells of 17 wurtzites and PbTiO₃ the RPA's wall energies lay 3 to 14% over r²SCAN's, and its barriers within 9%. In AgI, CuI and CuBr its energies were 25 to 290% higher, and its barriers up to 41%. In nine fluorites its energies lay within 3%, but for the Pbca wall's, which were about 10 mJ/m² (35 to 71%) lower, and its barriers were up to 54% higher. In longer cells GaN's values moved by under 1%, and the energy and barrier of PbTiO₃'s 90° wall by 1.5 and 11%.", "series": ["The 180° wall on (10-10), the X wall, in bulk LiTaO₃ that is strained across its polar axis, changing the biaxial strain"], "lab_check": "No measured barrier or binding energy was found, nor any directly measured wall energy, so those are unchecked. The main method met all three marks on walls' structure, which were set beforehand. Across LiNbO₃'s Y wall Nb's shift changes by 55.5 pm, against an imaged 55 (1% more), and goes from −90% to +90% in 4.8 Å, against 2.6 to 5.2 (arXiv:1807.06525). The Y wall is 11% lower than the X wall, and is the one that real domains favour (as quoted in arXiv:1611.02059).", "doubts": ["Some of these results are doubtful; see the notes after them."], "wall_energy_mJ_per_m2": {"r²SCAN+rVV10": 101.8, "r²SCAN": 99.0, "PBEsol": 84.1, "LDA": 81.9, "HSE06": 90.1}, "barrier_to_one_step_mJ_per_m2": {"r²SCAN+rVV10": 19.0, "r²SCAN": 16.6, "PBEsol": 15.3, "LDA": 18.9, "HSE06": 13.3}, "agreement": "The methods agree on the sign of the wall's energy, and span 20% of the largest value. The methods agree on the sign of the barrier, and span 30% of the largest value.", "frame": "The wall lies in the xy plane, with the domain A above it and B below, and a step moves it upwards, so that B grows. From the non-polar parent, A's cations are shifted against its anions towards +x, and B's towards −x, and at a 90° wall both towards +z as well. A row is a line of atoms along x.", "in_r²SCAN+rVV10": {"single_domain": {"lattice_Å": {"a": 5.065, "c": 13.852}, "tensile_stress_GPa": {"a": -2.6, "c": 0.0}, "change_of_polarisation_as_the_wall_passes_by_Berry_phases_µC_per_cm2": 126.5}, "expansion_across_the_wall_pm": 1, "offset_of_A's_Ta_lattice_from_B's_along_x_and_y_pm": [17, 0], "width_2ξ_of_a_tanh_profile_Å": 2.0, "largest_polar_shift_along_y_in_the_wall_Å": 0.0, "rows_across_the_wall": {"columns": "element, height above the wall (Å), shift along x (Å) from the middle of its 6 oxygens, or for Li of the triangle that it passes through", "rows": ["Ta -5.1 -0.192", "Li -5.1 -0.677", "Ta -3.6 -0.176", "Li -3.6 -0.672", "Ta -2.2 -0.147", "Li -2.2 -0.617", "Ta -0.7 -0.096", "Li -0.7 -0.583", "Ta 0.7 0.097", "Li 0.7 0.584", "Ta 2.2 0.147", "Li 2.2 0.616", "Ta 3.7 0.177", "Li 3.7 0.674", "Ta 5.1 0.195", "Li 5.1 0.675"]}, "bonds_and_charges": {"about": "An ion's neighbours are the counter-ions within 1.27 times the mean of its three shortest bonds.", "in_a_domain": {"Li": {"ions_by_number_of_neighbours": {"6": 2}, "shortest_mean_longest_bond_Å": [1.991, 2.122, 2.253], "least_and_most_Bader_charge": [0.9, 0.9]}, "Ta": {"ions_by_number_of_neighbours": {"6": 2}, "shortest_mean_longest_bond_Å": [1.907, 1.987, 2.066], "least_and_most_Bader_charge": [3.04, 3.04]}, "O": {"least_and_most_Bader_charge": [-1.32, -1.32]}}, "within_2.9_Å_of_the_wall": {"O": {"least_and_most_Bader_charge": [-1.36, -1.28]}, "Li": {"ions_by_number_of_neighbours": {"6": 8}, "shortest_mean_longest_bond_Å": [1.962, 2.141, 2.397], "least_and_most_Bader_charge": [0.9, 0.9]}, "Ta": {"ions_by_number_of_neighbours": {"6": 8}, "shortest_mean_longest_bond_Å": [1.918, 1.981, 2.056], "least_and_most_Bader_charge": [3.05, 3.06]}}, "the_same_at_the_top_of_the_step": {"O": {"least_and_most_Bader_charge": [-1.35, -1.28]}, "Li": {"ions_by_number_of_neighbours": {"3": 1, "6": 7}, "shortest_mean_longest_bond_Å": [1.895, 2.126, 2.457], "least_and_most_Bader_charge": [0.9, 0.9]}, "Ta": {"ions_by_number_of_neighbours": {"6": 8}, "shortest_mean_longest_bond_Å": [1.913, 1.98, 2.074], "least_and_most_Bader_charge": [3.05, 3.07]}}}, "step": {"wall's_area_in_the_cell_Å2": 70.2, "images'_energies_meV": [0, 10, 31, 55, 74, 82, 83, 75, 70, 76, 83, 82, 72, 54, 30, 9, 0], "share_of_the_step's_dipole_by_formal_charges": [0.0, 0.06, 0.12, 0.18, 0.24, 0.3, 0.33, 0.43, 0.51, 0.59, 0.68, 0.71, 0.77, 0.83, 0.89, 0.94, 1.0], "furthest_move": "Li, by 1.15 Å", "field_that_would_tilt_every_image_below_the_start_to_first_order_MV_per_cm": 3.8}}, "in_r²SCAN": {"lattice_Å": {"a": 5.086, "c": 13.886}, "tensile_stress_GPa": {"a": -2.5, "c": 0.0}, "change_of_polarisation_as_the_wall_passes_by_Berry_phases_µC_per_cm2": 126.3, "width_2ξ_Å": 2.1}, "in_PBEsol": {"lattice_Å": {"a": 5.087, "c": 13.858}, "tensile_stress_GPa": {"a": -2.4, "c": 0.0}, "change_of_polarisation_as_the_wall_passes_by_Berry_phases_µC_per_cm2": 122.2, "width_2ξ_Å": 2.0}, "band_edges": {"about": "On the k-mesh, with the potentials lined up in the middles of the domains.", "r²SCAN+rVV10": {"gap_of_a_single_domain_eV": 4.411, "gap_of_the_cell_with_walls_eV": 4.008, "shifts_of_its_valence_and_conduction_edges_eV": [0.05, -0.36]}, "HSE06": {"gap_of_a_single_domain_eV": 5.457, "gap_of_the_cell_with_walls_eV": 5.053, "shifts_of_its_valence_and_conduction_edges_eV": [0.05, -0.36]}}, "structure_in_r²SCAN+rVV10": {"about": "The atoms within 5.5 Å of the plane where the domains were joined, in Å.", "cell": [[13.852, 0.0, 0.0], [0.0, 5.065, 0.0], [4.622, 2.533, 24.887]], "atoms": ["O 12.670 0.841 -5.307", "O 5.744 4.127 -5.307", "Li 2.757 2.490 -5.116", "Li 9.683 2.478 -5.116", "Ta -0.222 2.482 -5.122", "Ta 6.703 2.485 -5.123", "O 3.437 0.619 -5.075", "O 10.363 4.348 -5.076", "O 8.049 0.927 -4.992", "O 1.124 4.041 -4.992", "O 8.053 3.373 -3.848", "O 1.127 1.594 -3.848", "Li 11.985 -0.048 -3.658", "Li 5.059 -0.050 -3.658", "Ta 9.027 -0.051 -3.674", "Ta 2.101 -0.047 -3.674", "O 12.657 3.142 -3.616", "O 5.731 1.826 -3.616", "O 3.435 3.470 -3.522", "O 10.361 1.497 -3.522", "O 3.423 0.860 -2.380", "O 10.349 4.108 -2.380", "Li 7.404 2.488 -2.191", "Li 0.478 2.479 -2.190", "Ta 4.417 2.489 -2.181", "Ta 11.343 2.479 -2.181", "O 8.045 0.599 -2.153", "O 1.119 4.368 -2.153", "O 12.644 0.915 -2.075", "O 5.718 4.052 -2.074", "O 12.657 3.367 -0.922", "O 5.731 1.600 -0.923", "Li 2.754 -0.037 -0.767", "Li 9.679 -0.061 -0.767", "Ta -0.185 -0.045 -0.747", "Ta 6.741 -0.053 -0.747", "O 3.345 3.158 -0.720", "O 10.271 1.810 -0.720", "O 7.963 3.454 -0.553", "O 1.037 1.513 -0.553", "O 7.936 0.921 0.553", "O 1.010 4.046 0.553", "Li 13.147 2.496 0.768", "Li 6.221 2.471 0.768", "Ta 9.159 2.480 0.747", "Ta 2.233 2.488 0.747", "O 12.555 0.626 0.720", "O 5.630 4.342 0.720", "O 3.243 0.834 0.922", "O 10.169 4.133 0.922", "O 3.256 3.448 2.075", "O 10.182 1.520 2.075", "Li 8.495 5.021 2.190", "Li 1.570 5.012 2.190", "Ta 4.558 5.012 2.180", "Ta 11.483 5.021 2.180", "O 7.855 3.132 2.154", "O 0.929 1.836 2.154", "O 12.477 3.393 2.381", "O 5.551 1.575 2.381", "O 12.464 0.938 3.521", "O 5.538 4.030 3.522", "Li 3.917 2.486 3.661", "Li 10.842 2.482 3.661", "Ta 13.799 2.485 3.676", "Ta 6.873 2.483 3.676", "O 3.243 0.610 3.615", "O 10.169 4.358 3.615", "O 7.847 0.842 3.847", "O 0.921 4.126 3.847", "O 7.849 3.463 4.992", "O 0.923 1.506 4.992", "Li 13.138 5.022 5.113", "Li 6.212 5.012 5.113", "Ta 9.199 5.019 5.120", "Ta 2.273 5.014 5.120", "O 12.463 3.150 5.080", "O 5.537 1.818 5.080", "O 3.230 3.374 5.310", "O 10.156 1.594 5.310"]}, "notes_on_the_results": {"doubts": ["In r²SCAN+rVV10: The cell's two walls aren't alike, so the energy rests on their mean, while the step is one's."]}, "run_times": ["r²SCAN+rVV10 relaxation of the unit cell in our DFT code, with starts or steps proposed by the learned potential PET-MAD, and its Berry phases, 2 runs (10 atoms): 64 to 72 s each on 8 vCPUs (AMD EPYC).", "r²SCAN+rVV10 relaxations and elastic bands of a clean wall in our DFT code, with starts or steps proposed by the learned potential PET-MAD (170 atoms): 2,859 s on 16 vCPUs (AMD EPYC).", "r²SCAN+rVV10 elastic band in our DFT code, repeated with more images, with starts or steps proposed by the learned potential PET-MAD (170 atoms): 3,646 s on 16 vCPUs (Intel Xeon).", "r²SCAN+rVV10 single points in our DFT code, with a search for lower electronic states (170 atoms): 2,153 s on 16 vCPUs (AMD EPYC).", "LDA relaxation of the unit cell in our DFT code, with starts or steps proposed by the learned potential PET-MAD, and its Berry phases, 2 runs (10 atoms): 52 to 66 s each on 8 vCPUs (AMD EPYC).", "LDA single points in our DFT code, with a search for lower electronic states (170 atoms): 774 s on 16 vCPUs (Intel Xeon).", "HSE06 relaxation of the unit cell in our DFT code, with starts or steps proposed by the learned potential PET-MAD, 2 runs (10 atoms): 95 to 133 s each on 8 vCPUs (AMD EPYC).", "HSE06 single points in our DFT code, with a search for lower electronic states (170 atoms): 381 s on one H100.", "r²SCAN relaxation of the unit cell in our DFT code, with starts or steps proposed by the learned potential PET-MAD, and its Berry phases, 2 runs (10 atoms): 80 to 107 s each on 8 vCPUs (AMD EPYC).", "r²SCAN relaxations and elastic bands of a clean wall in our DFT code, with starts or steps proposed by the learned potential PET-MAD (170 atoms): 2,792 s on 16 vCPUs (AMD EPYC).", "r²SCAN elastic band in our DFT code, repeated with more images, with starts or steps proposed by the learned potential PET-MAD (170 atoms): 1,641 s on 16 vCPUs (AMD EPYC).", "r²SCAN single points in our DFT code, with a search for lower electronic states (170 atoms): 2,183 s on 16 vCPUs (Intel Xeon).", "PBEsol relaxation of the unit cell in our DFT code, with starts or steps proposed by the learned potential PET-MAD, and its Berry phases, 2 runs (10 atoms): 60 to 66 s each on 8 vCPUs (AMD EPYC).", "PBEsol relaxations and elastic bands of a clean wall in our DFT code, with starts or steps proposed by the learned potential PET-MAD (170 atoms): 2,240 s on 16 vCPUs (AMD EPYC).", "PBEsol elastic band in our DFT code, repeated with more images, with starts or steps proposed by the learned potential PET-MAD (170 atoms): 2,088 s on 16 vCPUs (AMD EPYC).", "PBEsol single points in our DFT code, with a search for lower electronic states (170 atoms): 810 s on 16 vCPUs (AMD EPYC)."]}